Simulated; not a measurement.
{"series": "Guests put into the same voids of amorphous MoN, in which only the guest changes", "guest": "Si", "host": "amorphous MoN", "what": "One extra Si atom, put in turn into each cell's roomiest void and the roomiest that lies 4.5 Å or more from that, and the lowest way that was found out of the place in which it comes to rest. That can be the site of a host atom, which it has pushed away. These are single hops, often uphill or with neighbours moving too, and not a path across the film.", "method": "Plane-wave PAW DFT in our DFT code, in neutral cells at the host's own lattice, with a Gaussian smearing of 0.1 eV and no vibrational terms. r²SCAN relaxed the atoms to about 0.025 eV/Å, and ran climbing-image elastic bands to 0.06, at the one k-point (¼, ¼, ¼) and without the program's default test that a top has only one unstable direction. Its energies are single points with a search for lower electronic states, on a shifted 2×2×2 mesh, with a smooth cutoff centred on 510 eV, and are extrapolated to no smearing. PBEsol and RPBE have the same structures, scaled to the host's volume in that functional, with no relaxation or search of their own, so a very low barrier can come out negative. They start from r²SCAN's state, or for a foreign guest from V to Ni afresh, with a moment on it.", "search": "The learned potential PET-MAD-S 1.6 let the guest fall, up to six times, to any lower state that it found within 2 Å or behind a barrier under 0.3 eV. It then pulled it in up to 16 directions until it rested in a well 2 Å or more away, and relaxed up to six of those paths. r²SCAN ran up to four of the lowest. From r²SCAN's start, another learned potential then made bands to up to 32 points around the guest, and r²SCAN ran up to three of the lowest. Where r²SCAN met a lower start, both searches proposed again from there, for up to six rounds in all. r²SCAN's lowest band from the last start that moves the guest 1.8 Å or more is given, with any that ends in a well preferred.", "definitions": "The solution energy is the cell's with the guest, less the host's and that of an atom of the guest's element. Where the host relaxed to a lower state once the guest was taken out, that state is the reference (host_settled_by_eV). The barrier is the path's top over its start, and the top over the element is the sum of those two. Any settling of the glass along the path counts in its top and end. Where the guest's resting place includes the chief moves of a still lower state, which the same cell reached once a guest was taken out in another run, that one is the reference (host_settled_in_another_run_by_eV). An element's reference is its crystal, relaxed in each functional: diamond-type Si. A rate is (kT/h) exp(−barrier/kT), with that prefactor assumed, for a guest that is already at the start. It ignores the hop back, and so is no rate of diffusion. Neighbours lie within 0.45 Å of the sum of the two covalent radii. Charges and volumes are Bader's, and are null where the program warned of unstable basins at or beside the guest, and for Be, whose charges proved erratic. Moments are Hirshfeld's, and in a host that is otherwise no magnet a small one on the cell alone may be an artefact. atoms_near lists those within 3.6 Å of the guest, by their x, y and z from it in Å. band is at the one k-point, and gives each image's distance of the guest from its start in Å, and its energy in eV. Of the other bands, an unfinished one was usually stopped as too high, so its top is no saddle, and one to no well ends under 0.05 eV below its top. band's_warnings are the program's own codes. estimated_change_at_a_relaxed_volume_eV comes from the pressures and the bulk modulus, and isn't included in any value.", "lab_check": "This missed its check. It rests on three loose measurements of Cu's activation energy, with a mark of 25% on average. The last probably includes the energy of solution, and our mean top over the element is 58% under it. We found no value that we could use for amorphous Ta–N, Ta–Si–N, Ti–Si–N, W–N or a carbide. In 32 scored cases in metallic glasses the same barrier was on average 53% off, and too low in all. So these single hops' barriers and rates shouldn't be taken for those of long-range diffusion. No solution energy was checked.", "known_errors": "Sites differ, so in nitrides and carbides a case's mean solution energy has a standard error of about 0.24 eV (34% of its typical size), and its mean barrier one of 0.23 eV (18%). In other hosts those are 0.16 eV (26%) and 0.18 eV (16%). A missed path leaves a barrier too high, and a missed site leaves a solution energy too high and usually its barrier too low. A settling of the glass that no run exposed counts as binding, and leaves a solution energy too low. The later rounds of the search lowered the first round's top by over 0.1 eV in 161 of 791 voids. In 5% of hops the motion across the top is chiefly the host's, so the barrier of the guest's own step may differ. In 15 cases, a search twice as hard from another seed moved 90 solution energies by a mean of 0.24 eV (31% of their mean size): 22 down and 14 up by over 0.1 eV, and at worst by 2.0. It moved 88 barriers by a mean of 0.29 eV (22% of their mean size): 22 down and 24 up by over 0.1 eV, and at worst by 2.5. It moved those 15 cases' mean barriers by a mean of 0.16 eV (12% of their mean size). Going from the one k-point to the mesh moved 1309 barriers of voids and vacancies by a mean of 0.05 eV (5% of their mean size), and a 3×3×3 mesh then moved 16 voids' barriers by a mean of 0.02 eV (1% of their mean size). VASP's r²SCAN, on the same structures, differed from 23 barriers by a mean of 0.005 eV (0.5% of their mean size). The test of a top's order left 13 voids' barriers unchanged, 12 of them in metallic glasses. Three more, in trial cells of nitrides, gave no comparison, as the repeat found a lower start. No larger cell was tried.", "the_host": {"cells": "3 periodic cells with no surface, chosen from four or five for a low energy and no strong Bragg peak, though so small a cell can be partly ordered or demixed. Learned potentials quenched them from the melt (NEP89, under 1 GPa, at about 400 K/ps; PET-MAD-S 1.6 at about 200 K/ps), with springs to keep hot anions from pairing. The learned PET-MAD-S 1.6 annealed each briefly and kept whichever of 430 or more local disturbances, swaps of unlike atoms among them, lowered it, and r²SCAN relaxed it to about zero stress. Such a glass can still settle further, and a deposited film can be more porous, less pure or crystalline.", "atoms_in_a_cell": {"Mo": 56, "N": 56}, "in_r²SCAN_without_spin": {"density_g_cm3": 7.95, "one_cell's_rough_bulk_modulus_GPa": 240, "states_at_the_Fermi_level_per_eV_and_atom": 0.39, "mean_Bader_charges_e": {"Mo": 1.4, "N": -1.4}}}, "over_the_voids": {"solution_energy_eV": {"count": 6, "mean": {"r²SCAN": -0.12, "PBEsol": -0.48, "RPBE": 0.01}, "r²SCAN's_range": [-0.53, 0.62], "r²SCAN's_standard_error": 0.17, "methods'_agreement_beyond_0.05_eV": {"on_each_member's_sign": {"agree": 5, "disagree": 1}, "on_each_pair's_order": {"agree": 13, "disagree": 2}}}, "barrier_eV": {"count": 6, "mean": {"r²SCAN": 1.71, "PBEsol": 1.48, "RPBE": 1.54}, "r²SCAN's_range": [0.93, 2.21], "r²SCAN's_standard_error": 0.19, "methods'_agreement_beyond_0.05_eV": {"on_each_member's_sign": {"agree": 6, "disagree": 0}, "on_each_pair's_order": {"agree": 12, "disagree": 1, "too_close_to_tell": 2}}}, "top_over_the_element_eV": {"count": 6, "mean": {"r²SCAN": 1.6, "PBEsol": 1.0, "RPBE": 1.55}, "r²SCAN's_range": [1.94], "r²SCAN's_standard_error": 0.14, "methods'_agreement_beyond_0.05_eV": {"on_each_member's_sign": {"agree": 5, "disagree": 1}, "on_each_pair's_order": {"agree": 13, "disagree": 2}}}}, "voids": [{"cell": 1, "solution_energy_eV": {"r²SCAN": 0.12, "PBEsol": -0.21, "RPBE": 0.49}, "barrier_eV": {"r²SCAN": 1.76, "PBEsol": 1.6, "RPBE": 1.56}, "top_over_the_element_eV": {"r²SCAN": 1.88, "PBEsol": 1.39, "RPBE": 2.05}, "end_over_start_eV": {"r²SCAN": 0.93, "PBEsol": 1.19, "RPBE": 0.87}, "log10_of_the_hop's_rate_per_s": {"100 °C": {"r²SCAN": -10.9, "PBEsol": -8.8, "RPBE": -8.2, "spread": 2.7}, "400 °C": {"r²SCAN": 0.0, "PBEsol": 1.1, "RPBE": 1.5, "spread": 1.5}}, "in_r²SCAN": {"start's_distance_from_the_void_Å": 0.8, "at_the_start": {"neighbours": {"Mo": {"count": 5, "shortest_Å": 2.6, "mean_Å": 2.87}, "N": {"count": 4, "shortest_Å": 1.75, "mean_Å": 1.8}}, "charge_e": 2.91, "volume_Å³": 4.0, "moment_μB": 0.0, "atoms_near": "N -0.76 -0.68 1.42; N -1.51 0.06 -0.88; N 0.42 -1.56 -0.78; N 0.26 1.86 0.27; N 2.03 0.04 1.20; Mo 2.19 1.32 -0.47; N 1.29 1.20 -2.24; Mo -0.19 -2.69 0.93; Mo -2.73 -0.81 0.47; Mo -1.64 -1.86 -1.66; Mo 0.68 -0.27 2.92; Mo 0.06 2.85 -1.51; N -2.77 1.28 1.11; Mo -2.76 1.64 -0.95; Mo -1.29 2.77 1.42; N -1.24 1.81 -2.56; N -0.61 1.67 3.02; Mo -2.08 0.24 2.84"}, "host_atoms_displaced_over_1_Å_at_the_start": {}, "rise_in_the_cell's_pressure_on_insertion_GPa": 0.17, "estimated_change_at_a_relaxed_volume_eV": {"solution_energy": 0.0, "barrier": 0.0}, "at_the_top": {"neighbours": {"Mo": {"count": 5, "shortest_Å": 2.6, "mean_Å": 2.85}, "N": {"count": 3, "shortest_Å": 1.79, "mean_Å": 1.81}}, "charge_e": 2.45, "volume_Å³": 6.0, "moment_μB": 0.0, "atoms_near": "N -1.36 -1.03 -0.54; N -0.46 1.41 -1.05; N 1.07 -1.47 0.07; N 0.97 1.75 1.23; N -0.13 -0.72 2.47; Mo -1.93 -0.93 1.48; Mo -2.11 1.74 0.38; N 2.15 1.23 -1.22; Mo 0.92 0.56 -2.65; Mo -0.68 -2.90 -0.11; N -0.12 -1.15 -2.78; Mo 0.83 2.91 -0.42; Mo 2.88 1.16 0.64; Mo 0.80 -2.38 2.03; N -2.07 1.24 2.23; Mo -3.14 -0.54 -1.25; Mo 1.62 -2.19 -2.34"}, "moving_most_across_the_top": "N, 2.3 Å from the guest", "at_the_end": {"neighbours": {"Mo": {"count": 4, "shortest_Å": 2.56, "mean_Å": 2.84}, "N": {"count": 4, "shortest_Å": 1.68, "mean_Å": 1.74}}, "charge_e": 3.1, "volume_Å³": 3.5, "moment_μB": 0.0}, "jump_Å": 2.23, "neighbours_left_behind": 5, "other_atoms_that_moved_over_1_Å": ["N 1.6", "Mo 1.2"], "band": [[0.0, 0.0], [0.4, 0.42], [1.0, 1.44], [1.4, 1.69], [1.4, 1.58], [1.4, 1.58], [1.4, 1.83], [1.9, 1.62], [2.2, 1.03]], "other_bands'_tops_eV": ["1.83", "1.98", "2.14 (unfinished)", "2.73 (unfinished)", "2.78 (unfinished)", "3.63 (unfinished)"], "moved_with_spin": false, "rise_in_the_cell's_pressure_from_start_to_top_GPa": -0.39}}, {"cell": 1, "solution_energy_eV": {"r²SCAN": 0.62, "PBEsol": 0.26, "RPBE": 0.8}, "barrier_eV": {"r²SCAN": 0.93, "PBEsol": 0.66, "RPBE": 0.74}, "top_over_the_element_eV": {"r²SCAN": 1.56, "PBEsol": 0.92, "RPBE": 1.54}, "end_over_start_eV": {"r²SCAN": 0.65, "PBEsol": 0.44, "RPBE": 0.53}, "log10_of_the_hop's_rate_per_s": {"100 °C": {"r²SCAN": 0.3, "PBEsol": 4.0, "RPBE": 2.9, "spread": 3.7}, "400 °C": {"r²SCAN": 6.2, "PBEsol": 8.2, "RPBE": 7.6, "spread": 2.0}}, "in_r²SCAN": {"start's_distance_from_the_void_Å": 1.9, "at_the_start": {"neighbours": {"Mo": {"count": 6, "shortest_Å": 2.61, "mean_Å": 2.71}, "N": {"count": 3, "shortest_Å": 1.78, "mean_Å": 1.83}}, "charge_e": 1.89, "volume_Å³": 7.8, "moment_μB": 0.0, "atoms_near": "N 1.58 0.70 0.42; N 0.64 -0.56 -1.64; N -1.64 0.53 -0.68; Mo 0.66 2.50 0.35; Mo -1.19 -1.98 1.27; Mo 0.70 -2.49 -0.70; Mo -1.84 1.60 1.14; N -1.54 -2.17 -0.70; Mo -0.79 0.61 -2.58; N -2.13 -0.27 1.77; Mo 2.34 0.43 -1.64; N 0.57 -1.74 2.36; Mo 2.46 -0.87 1.88; Mo -3.20 -0.72 -0.37; N -0.15 2.57 2.14; N 2.70 -1.97 0.11; N -1.42 3.12 -0.24"}, "host_atoms_displaced_over_1_Å_at_the_start": {}, "rise_in_the_cell's_pressure_on_insertion_GPa": 1.25, "estimated_change_at_a_relaxed_volume_eV": {"solution_energy": -0.03, "barrier": 0.01}, "at_the_top": {"neighbours": {"Mo": {"count": 5, "shortest_Å": 2.47, "mean_Å": 2.61}, "N": {"count": 1, "shortest_Å": 1.8, "mean_Å": 1.8}}, "charge_e": 0.82, "volume_Å³": 12.3, "moment_μB": 0.0}, "moving_most_across_the_top": "the guest", "at_the_end": {"neighbours": {"Mo": {"count": 6, "shortest_Å": 2.49, "mean_Å": 2.72}, "N": {"count": 2, "shortest_Å": 1.82, "mean_Å": 1.84}}, "charge_e": 1.26, "volume_Å³": 10.8, "moment_μB": 0.0}, "jump_Å": 1.94, "neighbours_left_behind": 5, "other_atoms_that_moved_over_1_Å": [], "band": [[0.0, 0.0], [0.1, 0.12], [0.6, 0.8], [1.0, 0.92], [1.5, 0.95], [1.7, 0.79], [1.9, 0.69]], "other_bands'_tops_eV": ["0.95", "1.02", "1.02", "1.35 (unfinished)", "1.58 (unfinished)"], "moved_with_spin": false, "rise_in_the_cell's_pressure_from_start_to_top_GPa": -0.26}}, {"cell": 2, "solution_energy_eV": {"r²SCAN": -0.21, "PBEsol": -0.73, "RPBE": -0.07}, "end_over_start_eV": {"r²SCAN": 1.6, "PBEsol": 1.71, "RPBE": 1.42}, "log10_of_the_hop's_rate_per_s": {"100 °C": {"r²SCAN": -10.5, "PBEsol": -11.4, "RPBE": -7.4, "spread": 4.0}, "400 °C": {"r²SCAN": 0.2, "PBEsol": -0.3, "RPBE": 1.9, "spread": 2.2}}, "in_r²SCAN": {"start's_distance_from_the_void_Å": 0.5, "at_the_start": {"neighbours": {"Mo": {"count": 6, "shortest_Å": 2.61, "mean_Å": 2.77}, "N": {"count": 3, "shortest_Å": 1.73, "mean_Å": 1.79}}, "charge_e": 2.22, "volume_Å³": 6.2, "moment_μB": 0.0}, "host_atoms_displaced_over_1_Å_at_the_start": {}, "rise_in_the_cell's_pressure_on_insertion_GPa": 1.0, "estimated_change_at_a_relaxed_volume_eV": {"solution_energy": -0.02, "barrier": -0.07}, "at_the_top": {"neighbours": {"Mo": {"count": 7, "shortest_Å": 2.54, "mean_Å": 2.83}, "N": {"count": 4, "shortest_Å": 1.73, "mean_Å": 1.79}}, "charge_e": 2.98, "volume_Å³": 3.6, "moment_μB": 0.0, "cell's_moment_μB": 0.0}, "moving_most_across_the_top": "the guest", "at_the_end": {"neighbours": {"Mo": {"count": 6, "shortest_Å": 2.41, "mean_Å": 2.74}, "N": {"count": 4, "shortest_Å": 1.71, "mean_Å": 1.76}}, "charge_e": 2.93, "volume_Å³": 3.6, "moment_μB": 0.0, "cell's_moment_μB": 0.3}, "jump_Å": 3.46, "neighbours_left_behind": 9, "other_atoms_that_moved_over_1_Å": ["Mo 1.7"], "band": [[0.0, 0.0], [0.4, 0.53], [1.2, 0.43], [1.4, 0.44], [1.4, 0.2], [1.5, 0.17], [2.1, 0.6], [2.2, 0.98], [2.8, 1.49], [3.2, 1.6], [3.5, 1.47]], "other_bands'_tops_eV": ["1.77", "1.82", "1.97 (unfinished)", "2.08 (unfinished)", "2.23 (unfinished)"], "moved_with_spin": false, "rise_in_the_cell's_pressure_from_start_to_top_GPa": 1.33}}, {"cell": 2, "solution_energy_eV": {"r²SCAN": -0.53, "PBEsol": -0.96, "RPBE": -0.45}, "end_over_start_eV": {"PBEsol": 0.65, "RPBE": 0.99}, "log10_of_the_hop's_rate_per_s": {"100 °C": {"r²SCAN": -7.3, "PBEsol": 1.9, "RPBE": -3.5, "spread": 9.2}, "400 °C": {"r²SCAN": 1.9, "PBEsol": 7.1, "RPBE": 4.1, "spread": 5.2}}, "host_settled_in_another_run_by_eV": {"r²SCAN": 0.24}, "in_r²SCAN": {"start's_distance_from_the_void_Å": 0.9, "at_the_start": {"neighbours": {"Mo": {"count": 7, "shortest_Å": 2.37, "mean_Å": 2.71}, "N": {"count": 2, "shortest_Å": 1.75, "mean_Å": 1.76}}, "charge_e": 1.33, "volume_Å³": 9.4, "moment_μB": 0.0, "cell's_moment_μB": 1.3}, "host_atoms_displaced_over_1_Å_at_the_start": {"Mo": 1, "N": 2}, "rise_in_the_cell's_pressure_on_insertion_GPa": 1.32, "estimated_change_at_a_relaxed_volume_eV": {"solution_energy": -0.01, "barrier": 0.01}, "at_the_top": {"neighbours": {"Mo": {"count": 5, "shortest_Å": 2.39, "mean_Å": 2.71}, "N": {"count": 3, "shortest_Å": 1.73, "mean_Å": 1.93}}, "charge_e": 1.68, "volume_Å³": 9.1, "moment_μB": 0.0, "atoms_near": "N 0.12 0.27 -1.71; N -0.97 1.40 0.57; N -1.86 -1.12 -0.59; Mo 0.73 -1.03 2.03; Mo -1.89 0.77 -1.56; Mo 2.74 -0.12 0.17; Mo -1.98 0.38 2.05; N 2.03 0.67 1.99; Mo 1.56 1.82 -1.77; N 2.44 -0.84 -1.75; Mo 0.68 -1.47 -2.71; Mo 0.31 1.84 2.64; Mo -2.08 -2.19 1.14; Mo -0.03 3.24 0.17; N -1.14 -1.37 2.92; N -1.26 2.87 -1.38"}, "moving_most_across_the_top": "the guest", "at_the_end": {"neighbours": {"Mo": {"count": 7, "shortest_Å": 2.45, "mean_Å": 2.73}, "N": {"count": 2, "shortest_Å": 1.74, "mean_Å": 1.76}}, "charge_e": 1.44, "volume_Å³": 9.6, "moment_μB": 0.0}, "jump_Å": 2.59, "neighbours_left_behind": 6, "other_atoms_that_moved_over_1_Å": ["N 1.9", "N 1.4", "N 1.4"], "band": [[0.0, 0.0], [0.2, 0.48], [0.5, 1.28], [0.7, 1.17], [0.7, 0.94], [0.7, 0.83], [1.7, 1.27], [1.8, 1.18], [1.9, 1.36], [2.1, 1.6], [2.6, 1.42]], "other_bands'_tops_eV": ["2.06", "2.17", "2.19", "2.42 (unfinished)", "3.16 (unfinished)"], "moved_with_spin": false, "rise_in_the_cell's_pressure_from_start_to_top_GPa": -1.09}}, {"cell": 3, "doubts": ["Some of these results are doubtful; see the notes after them."], "solution_energy_eV": {"r²SCAN": -0.26, "PBEsol": -0.38, "RPBE": -0.11}, "barrier_eV": {"r²SCAN": 2.21, "PBEsol": 1.82, "RPBE": 1.93}, "top_over_the_element_eV": {"r²SCAN": 1.94, "PBEsol": 1.45, "RPBE": 1.82}, "end_over_start_eV": {"r²SCAN": 2.19, "PBEsol": 1.76, "RPBE": 2.02}, "log10_of_the_hop's_rate_per_s": {"100 °C": {"r²SCAN": -16.9, "PBEsol": -11.7, "RPBE": -13.2, "spread": 5.2}, "400 °C": {"r²SCAN": -3.4, "PBEsol": -0.5, "RPBE": -1.3, "spread": 2.9}}, "in_r²SCAN": {"start's_distance_from_the_void_Å": 1.2, "at_the_start": {"neighbours": {"Mo": {"count": 2, "shortest_Å": 2.88, "mean_Å": 2.91}, "N": {"count": 4, "shortest_Å": 1.73, "mean_Å": 1.74}}, "charge_e": 3.15, "volume_Å³": 3.4, "moment_μB": 0.0}, "host_atoms_displaced_over_1_Å_at_the_start": {"Mo": 2, "N": 3}, "rise_in_the_cell's_pressure_on_insertion_GPa": 2.0, "estimated_change_at_a_relaxed_volume_eV": {"solution_energy": -0.08, "barrier": -0.14}, "at_the_top": {"neighbours": {"Mo": {"count": 4, "shortest_Å": 2.42, "mean_Å": 2.51}, "N": {"count": 1, "shortest_Å": 1.78, "mean_Å": 1.78}}, "charge_e": 0.79, "volume_Å³": 11.6, "moment_μB": 0.0}, "moving_most_across_the_top": "the guest", "at_the_end": {"neighbours": {"Mo": {"count": 6, "shortest_Å": 2.44, "mean_Å": 2.62}, "N": {"count": 1, "shortest_Å": 1.77, "mean_Å": 1.77}}, "charge_e": 0.46, "volume_Å³": 13.0, "moment_μB": 0.0}, "jump_Å": 2.98, "neighbours_left_behind": 5, "other_atoms_that_moved_over_1_Å": ["Mo 2.4", "Mo 1.5"], "band": [[0.0, 0.0], [0.8, 1.21], [0.8, 0.99], [0.8, 1.11], [1.2, 0.97], [1.3, 1.26], [1.7, 1.98], [2.2, 2.19], [2.6, 2.07], [2.7, 1.98], [3.0, 2.06]], "band's_warnings": ["neb_end_point"], "other_bands'_tops_eV": ["2.43 (unfinished)", "2.96 (unfinished)", "2.98 (unfinished)"], "moved_with_spin": false, "rise_in_the_cell's_pressure_from_start_to_top_GPa": 1.4}, "notes_on_the_results": {"doubts": ["The end lies under 0.05 eV below the top, on the band or in the single points, so the guest may fall straight back."]}}, {"cell": 3, "took_the_site_of_a_host_atom": "Mo", "solution_energy_eV": {"r²SCAN": -0.44, "PBEsol": -0.87, "RPBE": -0.6}, "barrier_eV": {"r²SCAN": 2.16, "PBEsol": 2.2, "RPBE": 2.3}, "top_over_the_element_eV": {"r²SCAN": 1.72, "PBEsol": 1.33, "RPBE": 1.7}, "end_over_start_eV": {"r²SCAN": 1.58, "PBEsol": 1.62, "RPBE": 1.75}, "log10_of_the_hop's_rate_per_s": {"100 °C": {"r²SCAN": -16.3, "PBEsol": -16.8, "RPBE": -18.2, "spread": 1.9}, "400 °C": {"r²SCAN": -3.0, "PBEsol": -3.3, "RPBE": -4.1, "spread": 1.1}}, "in_r²SCAN": {"start's_distance_from_the_void_Å": 2.3, "at_the_start": {"neighbours": {"Mo": {"count": 2, "shortest_Å": 2.81, "mean_Å": 2.85}, "N": {"count": 4, "shortest_Å": 1.71, "mean_Å": 1.75}}, "charge_e": 3.15, "volume_Å³": 3.3, "moment_μB": 0.0}, "host_atoms_displaced_over_1_Å_at_the_start": {"Mo": 1, "N": 1}, "rise_in_the_cell's_pressure_on_insertion_GPa": 2.83, "estimated_change_at_a_relaxed_volume_eV": {"solution_energy": -0.15, "barrier": 0.08}, "at_the_top": {"neighbours": {"Mo": {"count": 6, "shortest_Å": 2.62, "mean_Å": 2.76}, "N": {"count": 3, "shortest_Å": 1.67, "mean_Å": 1.7}}, "charge_e": 2.79, "volume_Å³": 4.4, "moment_μB": 0.0, "cell's_moment_μB": 0.6}, "moving_most_across_the_top": "the guest", "at_the_end": {"neighbours": {"Mo": {"count": 6, "shortest_Å": 2.55, "mean_Å": 2.71}, "N": {"count": 3, "shortest_Å": 1.71, "mean_Å": 1.76}}, "charge_e": 2.1, "volume_Å³": 6.6, "moment_μB": 0.0}, "jump_Å": 2.03, "neighbours_left_behind": 3, "other_atoms_that_moved_over_1_Å": ["Mo 1.9"], "band": [[0.0, 0.0], [1.1, 0.93], [1.1, 0.75], [1.2, 1.06], [1.3, 1.07], [1.8, 2.17], [2.0, 1.52]], "other_bands'_tops_eV": ["2.83 (unfinished)", "3.14 (unfinished)", "4.69 (unfinished)"], "moved_with_spin": false, "rise_in_the_cell's_pressure_from_start_to_top_GPa": -0.91}}], "run_times": ["a search for paths on the learned potential PET-MAD-S 1.6 (113 atoms): 7,900 s on 16 vCPUs (AMD EPYC).", "r²SCAN relaxations and elastic bands in our DFT code, for a guest in a void, 15 runs (113 atoms): 803 to 2,626 s each on 16 vCPUs (AMD EPYC, AMD EPYC 9755, Intel Xeon).", "searches for saddles and their ends with a learned potential, and not DFT, 7 runs (113 atoms): 88 to 298 s each on one shared H100.", "a search for paths on the learned potential PET-MAD-S 1.6, 2 runs (113 atoms): 1,470 to 1,931 s each on 4 vCPUs (AMD EPYC).", "searches for lower electronic states, and single points in r²SCAN, PBEsol and RPBE, in our DFT code, 6 runs (113 atoms): 1,879 to 10,643 s each on 16 vCPUs (AMD EPYC, Intel Xeon).", "r²SCAN relaxation of an element's crystal in our DFT code (2 atoms): 6 s on 8 vCPUs (AMD EPYC).", "PBEsol relaxation of an element's crystal in our DFT code (2 atoms): 5 s on 8 vCPUs (AMD EPYC).", "RPBE relaxation of an element's crystal in our DFT code (2 atoms): 6 s on 8 vCPUs (AMD EPYC).", "searches for lower electronic states, and single points in r²SCAN, PBEsol and RPBE, in our DFT code, 2 runs (112 atoms): 28 to 36 s each on one H200.", "searches for lower electronic states, and single points in r²SCAN, PBEsol and RPBE, in our DFT code (112 atoms): 51 s on one H100."]}